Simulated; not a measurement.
{"formula": "Ti6C2ON3", "space_group": "C2/m", "property": "electric field gradients and quadrupole couplings", "method": {"name": "r²SCAN", "program": "dft", "known_error": "In our tests on 74 crystals, 83 quadrupole couplings of various elements lay typically 10% from the measured ones, and within 25% four times in five, though small ones can be far off."}, "notes": ["The gradients are for atoms at rest. Vzz is the tensor's principal value of largest size. A coupling is the size of eQVzz/h, for the isotope's tabulated quadrupole moment Q (Stone, IAEA, INDC(NDS)-0833, 2021). A site's number counts its element's sites in the structure's order."], "caution": "Some of these results are doubtful; see the notes after them.", "values": {"sites": {"Ti1": {"Vzz_1e21_V_per_m2": 4.31, "asymmetry": 0.07, "isotope": "49Ti", "quadrupole_coupling_size_MHz": 25.7, "highest_NQR_line_MHz": 5.51}, "Ti2": {"Vzz_1e21_V_per_m2": 4.76, "asymmetry": 0.09, "isotope": "49Ti", "quadrupole_coupling_size_MHz": 28.4, "highest_NQR_line_MHz": 6.09}, "C": {"Vzz_1e21_V_per_m2": -0.23, "asymmetry": 0.87}, "O": {"Vzz_1e21_V_per_m2": 0.44, "asymmetry": 0.75, "isotope": "17O", "quadrupole_coupling_size_MHz": 0.27, "highest_NQR_line_MHz": 0.075}, "N1": {"Vzz_1e21_V_per_m2": -1.88, "asymmetry": 0.08, "Vzz_axis": "towards a neighbouring Ti", "isotope": "14N", "quadrupole_coupling_size_MHz": 0.928, "highest_NQR_line_MHz": 0.715}, "N2": {"Vzz_1e21_V_per_m2": 0.82, "asymmetry": 0.68, "Vzz_axis": "towards a neighbouring Ti", "isotope": "14N", "quadrupole_coupling_size_MHz": 0.404, "highest_NQR_line_MHz": 0.372}}}, "structure": {"cell": {"a": 5.248, "b": 9.069, "c": 5.233, "beta": 109.75}, "sites": [["Ti", "4i", 0.2654, 0, 0.7385], ["Ti", "8j", 0.2417, 0.3247, 0.7527], ["C", "4g", 0, 0.3342, 0], ["O", "2a", 0, 0, 0], ["N", "2d", 0, 0.5, 0.5], ["N", "4h", 0, 0.1668, 0.5]], "relaxed_in": "r²SCAN", "starting_structure": "a calculated one from the Alexandria database"}, "ground_state": {"method": "r²SCAN", "program": "dft", "energy_above_hull_meV_per_atom": 0, "magnetic_order": "none"}, "notes_on_the_results": {"notes": ["By Löwdin's projections, N1's p orbital along the axis of Vzz holds 1.45 electrons, and the two across it 1.42 each on average; N2's p orbital along the axis of Vzz holds 1.43 electrons, and the two across it 1.44 each on average. These counts move charge from anions to cations, so they compare only between sites with like neighbours, and to about 0.03 electron. In our tests an imbalance of under 0.2 electron followed the gradient poorly.", "At Ti1, Ti2, C and O, a coarser mesh of k-points may change the gradient by up to a quarter, or by 0.04 × 10²¹ V/m² where it is small.", "Where the asymmetry is near 1, Vzz's sign and axis say little."]}, "run_times": {"this_property": ["r²SCAN single point with electric field gradients, 2 runs (12 atoms): 11 s (768 k-points) and 21 s (12×12×12 k-mesh) on 16 vCPUs (AMD EPYC).", "r²SCAN single point (12 atoms, 768 k-points): 15 s on 16 vCPUs (AMD EPYC).", "Together these used 13 vCPU-minutes."]}}